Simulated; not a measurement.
{"formula": "Na2MoO4", "space_group": "Fd-3m", "property": "the formation energy and the cohesive energy", "method": {"name": "the RPA on formation and cohesion, starting from the crystal as relaxed in r²SCAN", "program": "VASP 6.6.1", "as_run": ["VASP calculated the energy by the RPA, with exact exchange, on r²SCAN's orbitals, for the structure that r²SCAN relaxed, and moved no atom."], "by_quantity": ["formation energy, cohesive energy: RPA"], "in_general": "Exact exchange plus correlation in the random-phase approximation (RPA), on r²SCAN's orbitals, for the relaxed crystal, its elements and most free atoms, without vibrations. It takes metals and magnets. In our tests it missed 41 measured formation enthalpies by 0.05 eV per atom on average, and r²SCAN by 0.07. Twelve light insulators' cohesive energies were 0.1 to 0.4 eV per atom below the measurements in Goldzak et al. (2022). VASP gives the exchange and correlation energies. In a second check, our DFT code repeats them for the crystal and most elements, but no free atom. Our own scripts combine and extrapolate runs with several cutoffs, k-meshes, boxes and frozen cores.", "caveats": ["In our tests the RPA bound most nonmagnetic oxides and fluorides too weakly, usually by under 0.1 eV per atom, and at worst by about 0.2.", "The error is judged from the changes with the k-mesh and from tests against a second program. The cohesive energy's error also has an allowance for the free atoms, which is largest, and partly a guess, for an open d shell. Both errors leave out the RPA's own error.", "The RPA's orbitals, r²SCAN's and not PBEsol's, were chosen here partly because they matched measured energies and volumes slightly better, in tests that may have included this crystal.", "In our tests on seven salts of Na, the RPA's formation energies on r²SCAN's orbitals were lower in VASP than in a second program, by 0.02 to 0.04 eV per atom."]}, "notes": ["VASP calculated the energy by the RPA, with exact exchange, on r²SCAN's orbitals, for the structure that r²SCAN relaxed, and moved no atom.", "The error is judged from the changes with the k-mesh and from tests against a second program. The cohesive energy's error also has an allowance for the free atoms, which is largest, and partly a guess, for an open d shell. Both errors leave out the RPA's own error. Between two forms of one formula the elements cancel, which usually leaves an error of 0.01 to 0.025 eV per atom. The calculations went as far as 27 k-points for Na₂MoO₄."], "structure": {"origin_choice": 2, "cell": {"a": 9.067}, "sites": [["Na", "16c", 0, 0, 0], ["Mo", "8b", 0.375, 0.375, 0.375], ["O", "32e", 0.2621, 0.2621, 0.2621]], "relaxed_in": "r²SCAN", "starting_structure": "a measured one from the Crystallography Open Database"}, "values": {"formation_energy_by_the_RPA_in_eV_per_atom": -2.15, "cohesive_energy_by_the_RPA_in_eV_per_atom": 4.75}, "notes_on_the_results": {"notes": ["Formation energy by the RPA: −2.15 ± 0.03 eV per atom, from bcc Na (space group Im-3m), bcc Mo (space group Im-3m) and O₂ molecules, whose energies were found beforehand. Solid Na and Mo are as r²SCAN+rVV10 relaxed them.", "r²SCAN itself gives a formation energy of −2.239 eV per atom. In our tests the RPA bound most nonmagnetic oxides and fluorides too weakly, usually by under 0.1 eV per atom, and at worst by about 0.2.", "Cohesive energy by the RPA: 4.75 ± 0.05 eV per atom, from free atoms, without zero-point motion. For comparison, it gives 1.00 for bcc Na, 6.34 for bcc Mo and 2.46 for O₂ molecules, in eV per atom.", "r²SCAN itself gives a cohesive energy of 4.97 eV per atom. On the same structure as the RPA, exact exchange alone gives 2.2 eV per atom."], "on_the_method": {"uncertainty_of_the_calculation": {"formation energy": "0.03 eV per atom", "cohesive energy": "0.05 eV per atom"}}}, "run_times": {"this_calculation": ["Choice of k-meshes: 2 s on 4 vCPUs (AMD EPYC).", "VASP, r²SCAN ground state, 4 runs (14 atoms): from 32 s (2×2×2 k-mesh) to 79 s (6×6×6 k-mesh) on 16 vCPUs, summing to 3.1 min.", "VASP, RPA@r²SCAN total energy with its ground state (14 atoms, 4 k-points, 540 eV cutoff, all bands, 360 eV response cutoff): 34 min on 32 vCPUs (AMD EPYC).", "VASP, RPA@r²SCAN total energy at reduced cutoffs with its ground state, 2 runs (14 atoms, 400 eV cutoff, bands to 220 eV, 150 eV response cutoff): 2.1 min (4 k-points) and 4.0 min (2×2×2 k-mesh) on 16 vCPUs (AMD EPYC).", "VASP, RPA@r²SCAN total energy at reduced cutoffs with its ground state (14 atoms, 3×3×3 k-mesh, 400 eV cutoff, bands to 220 eV, 150 eV response cutoff): 16 min on 32 vCPUs (Intel Xeon).", "Together these used 29 vCPU-hours."]}}